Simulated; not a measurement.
{"formula": "RbLi6(BO3)2F", "space_group": "Pnma", "property": "surface energy and band edges", "of": {"face": "(0 3 1)", "termination": "0.5 F (out of Li2B2O2F), with half a plane of Rb at 0.75 Å, 0.5 Li (out of 2 Li) at 1.12 Å, 1.5 Li (out of 2 Li) at 1.39 Å, half a plane of Rb at 1.76 Å, O at 1.84 Å, LiO at 1.94 Å, O at 2.06 Å, Li2B2O2F0.5 (out of Li2B2O2F) at 2.45 Å and LiO at 2.78 Å beneath it as cut"}, "method": {"name": "r²SCAN on a slab, with HSE06 for the band edges that are marked so", "program": "dft", "known_error": "In our tests on ten faces, ionisation energies were on average 0.4 eV off in HSE06 and 0.8 in r²SCAN, and up to 1.1 and 1.7 too low (MgO), and seven faces' affinities 0.3 and 0.4 eV off on average, and up to 0.9 and 1.2; the surface energy is untested."}, "notes": ["The band edges are the crystal's own, and leave out the face's states in the gap.", "The cut isn't flat, but goes round some atoms.", "The cut breaks 14.0 Li–O (1.89 to 2.06 Å), 4.3 Rb–O (3.14 to 3.20 Å), 2.2 Rb–F (3.11 Å) and 1.1 Li–F (1.79 Å) bonds per nm², for the two new faces together.", "The slab is bare and stoichiometric. A learned potential (PET-OMat) chose its cut and starting positions, from which r²SCAN relaxed it, with its middle held. A reconstruction may have been missed.", "The remaining notes are on the crystal's structure and ground state.", "The gap in r²SCAN is typically 20 to 30% too narrow, by our tests."], "caution": "Some of these results are doubtful; see the notes after them.", "structure": {"cell": {"a": 8.427, "b": 15.972, "c": 5.08}, "sites": [["Rb", "4c", 0.1245, 0.25, 0.1127], ["Li", "8d", 0.0729, 0.0579, 0.8636], ["Li", "8d", 0.2001, 0.0372, 0.2981], ["Li", "8d", 0.2135, 0.6391, 0.1176], ["B", "8d", 0.0704, 0.587, 0.5946], ["O", "8d", 0.071, 0.1055, 0.5229], ["O", "8d", 0.0776, 0.5713, 0.8642], ["O", "8d", 0.2096, 0.5773, 0.4518], ["F", "4c", 0.3171, 0.25, 0.5907]], "relaxed_in": "r²SCAN", "starting_structure": "a measured one from the Crystallography Open Database", "slab": {"atoms": 320, "thickness_A": 18.4, "surface_cell": {"a": 8.43, "b": 22.08, "gamma": 90.0}}}, "values": {"surface_energy_J_per_m2": 0.74, "ionisation_energy_eV": 5.24, "electron_affinity_eV": 0.12, "ionisation_energy_hse06_eV": 6.09, "electron_affinity_hse06_eV": -0.13, "gap_at_face_eV": 3.53, "filled_surface_states_above_valence_top_eV": 0.74, "empty_surface_states_below_conduction_bottom_eV": 0.85, "tensile_surface_stress_averaged_over_directions_N_per_m": 0.0, "outer_atoms_move_out_from_slab_middle_A": {"F": -0.38}}, "ground_state": {"method": "r²SCAN", "program": "dft", "energy_above_hull_meV_per_atom": 5, "magnetic_order": "none"}, "notes_on_the_results": {"notes": ["Relaxing moves Li atoms by up to 1.4 Å, so the values are of a face that has rearranged, and may no longer end as it was cut.", "The lowest of the face's empty states lies only 0.97 eV under the vacuum level, and so may reach well outside the face.", "Another cut of this face gives 0.71 J/m²."]}, "run_times": {"this_property": ["The learned potential PET-OMat, first guess at the structure, which DFT may not use (64 atoms): 20 s on 4 vCPUs (AMD EPYC).", "The learned potential PET-OMat, screening and relaxations of candidate slabs, 5 runs: from 9 s (at most 128 atoms) to 25 min (at most 200 atoms, 9 faces) on 16 vCPUs, summing to 50 min.", "r²SCAN single point, 16 runs: from 10 s (64 atoms, 24 k-points) to 3.1 min (320 atoms, 3 k-points, cell with vacuum) on 16 vCPUs, summing to 17 min.", "r²SCAN relaxation in a fixed cell, 8 runs (cell with vacuum): from 24 s (64 atoms, 8 k-points, 4 steps) to 3.6 min (192 atoms, 8 k-points, 7 steps) on 16 vCPUs, summing to 14 min.", "r²SCAN single point with band energies, 5 runs: from 16 s (64 atoms, 18 k-points, bands at 1 k-point) to 8.7 min (320 atoms, 3 k-points, bands at 11 k-points, cell with vacuum) on 16 vCPUs, summing to 19 min.", "r²SCAN single point with band energies (64 atoms, 8 k-points, bands at 1 k-point): 19 s on 4 vCPUs (Intel Xeon).", "HSE06 single point with band energies (64 atoms, 8 k-points, bands at 1 k-point): 95 s on 16 vCPUs (Intel Xeon).", "HSE06 single point, 4 runs (cell with vacuum): from 97 s (64 atoms, 6 k-points) to 8.6 min (192 atoms, 2 k-points) on 16 vCPUs, summing to 20 min.", "Together these used 33 vCPU-hours.", "These runs were for 4 cuts of its faces together."]}}